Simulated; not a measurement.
{"formula": "Co2Al2Si", "space_group": "P-3m1", "property": "electron–phonon coupling and superconductivity", "method": {"name": "Harmonic phonons and their coupling to the electrons by linear response in r²SCAN, without spin–orbit coupling, and then the isotropic Eliashberg equations, with an assumed μ* of 0.13, the conventional value (arXiv:cond-mat/9604124), which we take at the phonons' root mean square energy", "program": "dft", "known_error": "In our tests on 39 superconductors it gave 0.3 to 5.5 times the measured transition temperature, and typically 1.3 times, on 20 its λ was typically 1.5 times the value inferred from experiment, and a few metals that hardly superconduct, or don't, got transitions of up to 12 K."}, "notes": ["The mesh of phonons stands for a supercell 12 Å wide. The electrons' smearing of 0.4 eV, with which the phonons were calculated, can hide a weak charge-density wave. For the sums over the Fermi surface, the phonons and their coupling were interpolated onto a much denser mesh.", "With an eighth of the points on the mesh for the Fermi surface, λ comes out within 1%. The full mesh's density of states is within 3% of the converged one. The phonons' own mesh wasn't refined. At q = (0.5, 0, 0) and q = (0.5, 0, 0.5) in the reciprocal axes of the cell that is given, where a distortion would double the primitive cell, the phonons are merely interpolated, so an instability there could be missed.", "A transition temperature of zero means that none was found down to 0.1 K.", "The remaining notes are on the crystal's structure and ground state.", "r²SCAN puts the magnetic metals Cr, Fe and Co too low in energy beside many of their compounds, so one that has been made can seem unstable, most of all where that element is among its competing phases."], "structure": {"cell": {"a": 3.86, "c": 4.907}, "sites": [["Co", "2d", "1/3", "2/3", 0.1381], ["Al", "2d", "1/3", "2/3", 0.6444], ["Si", "1a", 0, 0, 0]], "relaxed_in": "r²SCAN", "starting_structure": "a calculated one from the Alexandria database"}, "values": {"electron_phonon_coupling_lambda": 0.24, "lambda_by_the_element_that_moves": {"Co": 0.12, "Al": 0.08, "Si": 0.05}, "three_lowest_branches_share_of_lambda_percent": 29, "most_strongly_coupled_share_of_the_zone_that_gives_half_of_lambda_percent": 46, "superconducting_temperature_K": 0.0, "superconducting_temperature_at_other_mu_star_K": {"0.10": 0, "0.16": 0}, "superconducting_temperature_anisotropic_K": 0.0, "sommerfeld_coefficient_with_phonon_enhancement_mJ_per_K2_per_mol_of_formula_units": 8.5, "states_of_both_spins_at_fermi_level_per_eV_per_atom": 0.58, "plasma_energy_eV": 5.0, "root_mean_square_fermi_speed_1e6_m_per_s": 0.46, "coupling_weighted_logarithmic_mean_phonon_energy_meV": 27, "coupling_weighted_root_mean_square_phonon_energy_meV": 30, "lambda_times_mean_square_phonon_energy_meV2": 230, "phonon_energy_below_which_half_of_lambda_lies_meV": 28, "highest_phonon_energy_meV": 52}, "ground_state": {"method": "r²SCAN", "program": "dft", "energy_above_hull_meV_per_atom": 31, "magnetic_order": "none"}, "run_times": {"this_property": ["r²SCAN single point, 2 runs (5 atoms): 2 s (144 k-points) and 12 s (1,690 k-points) on 4 vCPUs.", "r²SCAN relaxation (5 atoms, 800 k-points, 3 steps): 4 s on 4 vCPUs (Intel Xeon 6975P-C).", "r²SCAN DFPT electron–phonon coupling with its ground state, Boltzmann resistivity and Eliashberg equations (5 atoms, 486 k-points, 18-point q-mesh, 18,000-point fine k- and q-mesh): 26 min on 16 vCPUs (Intel Xeon).", "Together these used 6.9 vCPU-hours."]}}